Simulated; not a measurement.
{"formula": "KHTeOF4", "space_group": "P2_1", "property": "surface energy and band edges", "of": {"face": "(0 0 1)", "termination": "O, with HF at 0.11 Å beneath it as cut"}, "method": {"name": "r²SCAN on a slab, with HSE06 for the band edges that are marked so", "program": "dft", "known_error": "In our tests on ten faces, ionisation energies were on average 0.4 eV off in HSE06 and 0.8 in r²SCAN, and up to 1.1 and 1.7 too low (MgO), and seven faces' affinities 0.3 and 0.4 eV off on average, and up to 0.9 and 1.2; the surface energy is untested."}, "notes": ["The band edges are the crystal's own, and leave out the face's states in the gap.", "The cut breaks 5.9 K–F (2.73 Å) and 5.9 K–O (2.80 Å) bonds per nm², for the two new faces together.", "The slab is bare and stoichiometric. A learned potential (PET-OMat) chose its cut and starting positions, from which r²SCAN relaxed it, with its middle held. A reconstruction may have been missed.", "The values leave out spin–orbit coupling.", "The remaining notes are on the crystal's structure and ground state.", "The gap of a halide in r²SCAN is typically 25 to 35% too narrow, by our tests."], "caution": "The crystal's structure or ground state is in some doubt; see the notes after the results.", "values": {"surface_energy_J_per_m2": 0.17, "ionisation_energy_eV": 7.65, "electron_affinity_eV": 1.81, "ionisation_energy_hse06_eV": 8.34, "electron_affinity_hse06_eV": 1.57, "gap_at_face_eV": 5.69, "filled_surface_states_above_valence_top_eV": 0.14, "tensile_surface_stress_averaged_over_directions_N_per_m": 0.0, "outer_atoms_move_out_from_slab_middle_A": {"O": 0.01}}, "structure": {"cell": {"a": 4.965, "b": 6.824, "c": 7.575, "beta": 105.94}, "sites": [["K", "2a", 0.1686, 0, 0.2911], ["H", "2a", 0.25, 0.4582, 0.3713], ["Te", "2a", 0.4436, 0.9358, 0.8294], ["O", "2a", 0.4304, 0.393, 0.3844], ["F", "2a", 0.0866, 0.0158, 0.6321], ["F", "2a", 0.1722, 0.3418, 0.0387], ["F", "2a", 0.3389, 0.6509, 0.7809], ["F", "2a", 0.4009, 0.7038, 0.179]], "relaxed_in": "r²SCAN", "starting_structure": "a calculated one from the Materials Project", "slab": {"atoms": 48, "thickness_A": 21.8, "surface_cell": {"a": 4.96, "b": 6.82, "gamma": 90.0}}}, "ground_state": {"method": "r²SCAN", "program": "dft", "energy_above_hull_meV_per_atom": 0, "magnetic_order": "none"}, "notes_on_the_results": {"notes": ["Another cut of this face gives 0.11 J/m².", "The remaining notes are on the crystal's structure and ground state.", "The crystal's relaxation moved far from the starting structure."]}, "run_times": {"this_property": ["The learned potential PET-OMat, first guess at the structure, which DFT may not use (16 atoms): 17 s on 4 vCPUs (AMD EPYC).", "The learned potential PET-OMat, screening and relaxations of candidate slabs, 3 runs (at most 128 atoms): from 2.9 min (1 face) to 10 min (14 faces) on 16 vCPUs (AMD EPYC), summing to 16 min.", "r²SCAN relaxation in a fixed cell, 9 runs (cell with vacuum): from 20 s (32 atoms, 12 k-points, 6 steps) to 86 s (80 atoms, 9 k-points, 11 steps) on 16 vCPUs (AMD EPYC), summing to 6.8 min.", "r²SCAN single point, 8 runs (cell with vacuum): from 12 s (32 atoms, 15 k-points) to 30 s (80 atoms, 9 k-points) on 16 vCPUs (AMD EPYC), summing to 2.8 min.", "r²SCAN single point, 8 runs: from 14 s (16 atoms, 54 k-points) to 42 s (48 atoms, 4 k-points, cell with vacuum) on 4 vCPUs (AMD EPYC), summing to 3.4 min.", "r²SCAN single point with band energies, 4 runs (cell with vacuum): from 38 s (48 atoms, 15 k-points, bands at 22 k-points) to 76 s (80 atoms, 9 k-points, bands at 16 k-points) on 16 vCPUs (AMD EPYC), summing to 3.8 min.", "r²SCAN single point with band energies, 2 runs (16 atoms, bands at 1 k-point): 9 s (24 k-points) and 13 s (36 k-points) on 4 vCPUs (AMD EPYC).", "HSE06 single point with band energies (16 atoms, 24 k-points, bands at 5 k-points): 20 s on 16 vCPUs (AMD EPYC).", "HSE06 single point, 4 runs (cell with vacuum): from 33 s (32 atoms, 6 k-points) to 52 s (48 atoms, 4 k-points) on 16 vCPUs (AMD EPYC), summing to 2.8 min.", "Together these used 9.1 vCPU-hours.", "These runs were for 5 cuts of its faces together."]}}